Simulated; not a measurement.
{"formula": "Hf2ZnN", "space_group": "R-3m", "property": "orbital make-up of the electronic states", "method": {"name": "r²SCAN, with Löwdin's projections of the states", "program": "our DFT code", "known_error": "In our tests on 61 crystals, our DFT code and VASP agreed within 0.05 eV on a centre and 1 point on a share nine times in ten, but another choice of orbitals often changes a share by 10 to 60% of itself, and typically moves a centre by 0.1 eV, or by 0.3 for an early metal's d and 0.7 for a metal's p."}, "notes": ["Our DFT code projects the states on free atoms' orbitals, made orthogonal by Löwdin's method, and our own script averages over energy, so counts and shares are approximate.", "A shell's centre is the mean energy of the middle 80% of its filled states, over all its element's atoms, and its marks are the means around their 10% and 90% points. Its count includes its share of the bonds, so a formally empty shell has one too.", "What a shell has below the lowest energy that is counted, as in the 2s bands of N, O and F, is left out, so its count can be short.", "In our tests against measurement (in arXiv:1505.05245 and arXiv:2007.11150), r²SCAN put the d states of Zn and Cd 1.6 to 3.2 eV too high.", "Energies are from the Fermi level, and states are counted down to −12 eV, or −17 for Zn 3d. A shell may have gaps between its marks, so its centre is a mean and needn't be a level. Weight in a distant band can pull a mark far out, and the centre too.", "Densities of states are of both spins, and are converged to about 5%, except beside narrow peaks and in dips. Those at the Fermi level are averaged over about 0.1 eV, so beside a steep edge they take in its tail.", "The rest of the states lies in shells that aren't named, such as most elements' outer s, or in no orbital, as between the atoms. Most metals' empty p shells aren't projected on, so their neighbours' counts and shares take in part of that weight.", "These states are calculated without spin–orbit coupling, which would split Hf 5d."], "caution": "The crystal's structure or ground state is in some doubt; see the notes after the results.", "values": {"filled_shells": {"Hf 5d": {"electrons_per_atom": 2.9, "centre_eV": -2.86, "lower_mark_eV": -6.6, "upper_mark_eV": -0.5}, "Zn 3d": {"electrons_per_atom": 9.9, "centre_eV": -7.17, "lower_mark_eV": -7.4, "upper_mark_eV": -6.9}, "N 2p": {"electrons_per_atom": 4.1, "centre_eV": -5.74, "lower_mark_eV": -7.1, "upper_mark_eV": -4.1}}, "states_at_the_fermi_level_per_eV_per_atom": 0.33, "mean_states_per_eV_per_atom_in_ranges_from_the_fermi_level": {"−1.5 to 0 eV": 0.45, "−0.3 to 0 eV": 0.38, "0 to 0.3 eV": 0.32, "0 to 1.5 eV": 0.34}, "shares_at_the_fermi_level_percent": {"Hf 5d": 73, "N 2p": 7, "Zn 3d": 1, "the rest": 19}, "states_at_the_fermi_level_per_eV_per_atom_of_its_element": {"Hf 5d": 0.48, "Zn 3d": 0.013, "N 2p": 0.091}}, "structure": {"cell": {"a": 3.214, "c": 20.624}, "sites": [["Hf", "6c", 0, 0, 0.2274], ["Zn", "3a", 0, 0, 0], ["N", "3b", 0, 0, 0.5]], "relaxed_in": "r²SCAN", "starting_structure": "a calculated one from the Alexandria database"}, "ground_state": {"method": "r²SCAN", "program": "our DFT code", "energy_above_hull_meV_per_atom": 87, "magnetic_order": "none"}, "notes_on_the_results": {"notes": ["Within 1.5 eV of the Fermi level the density of states, per eV and atom and averaged over about 0.1 eV, is highest (0.76) at −1.35 eV. It stays above half of that from −2.28 to −1.07 eV, which reaches beyond those 1.5 eV. Within 1.5 eV of the Fermi level it is lowest (0.26) at +1.00 eV.", "The remaining notes are on the crystal's structure and ground state.", "Another structure of this formula, one built by analogy with a form of Ti₂ZnN, in space group Cmcm, lies 46 meV per atom below the crystal."]}, "run_times": {"this_property": ["Our DFT code, r²SCAN single point with density of states (4 atoms, 13×13×13 k-mesh, 24×24×24 k-mesh for the density of states): 21 s on 16 vCPUs (AMD EPYC)."]}}